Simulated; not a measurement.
{"formula": "Sr2PtCuP2", "space_group": "P-6m2", "property": "surface energy and work function", "of": {"face": "(1 0 -1 2)", "terminations": ["PtP, with 2 Sr at 0.46 Å beneath it as cut", "CuP, with 2 Sr at 0.46 Å beneath it as cut"]}, "method": {"name": "r²SCAN on a slab", "program": "dft", "known_error": "In our r²SCAN tests, work functions were 0.2 eV too low on average and up to 0.7 (37 faces of 16 crystals), and five elements' mean surface energies within 21% of measurement; compounds' are untested."}, "notes": ["The surface stress is rough: in our test on one face of a metal, it went from 0.8 to 1.9 N/m with the mesh and the thickness.", "The slab's two sides differ, so its energy and stress are their means, and any pair of numbers is in the order of the terminations.", "The slab is bare and stoichiometric. A learned potential (PET-OMat) chose its cut and starting positions, from which r²SCAN relaxed it, with its middle held. A reconstruction may have been missed, and no other thickness was tried.", "The values leave out spin–orbit coupling."], "caution": "Some of these results are doubtful; see the notes after them.", "structure": {"cell": {"a": 4.093, "c": 8.845}, "sites": [["Sr", "2g", 0, 0, 0.2523], ["Pt", "1c", "1/3", "2/3", 0], ["Cu", "1f", "2/3", "1/3", 0.5], ["P", "1d", "1/3", "2/3", 0.5], ["P", "1e", "2/3", "1/3", 0]], "relaxed_in": "r²SCAN", "starting_structure": "a calculated one from the Open Quantum Materials Database", "slab": {"atoms": 30, "thickness_A": 13.8, "surface_cell": {"a": 4.09, "b": 11.34, "gamma": 90.0}}}, "values": {"mean_surface_energy_J_per_m2": 0.86, "work_function_eV": [3.67, 3.11], "mean_tensile_surface_stress_averaged_over_directions_N_per_m": 0.3, "outer_atoms_move_out_from_slab_middle_A": [{"Pt": -0.14, "P": -0.24}, {"P": -0.14, "Cu": -0.3}]}, "ground_state": {"method": "r²SCAN", "program": "dft", "energy_above_hull_meV_per_atom": 8, "magnetic_order": "none"}, "notes_on_the_results": {"notes": ["Those differ slightly, which adds to the error of any difference between the runs, and can by itself fail a check.", "The final run, on a finer mesh than the relaxation's, leaves forces of up to 0.13 eV/Å, so the moves are rough.", "The cut breaks 12.9 Sr–P (3.22 to 3.25 Å), 6.5 Sr–Cu (3.22 Å), 6.5 Sr–Pt (3.25 Å), 2.2 Cu–P (2.36 Å) and 2.2 Pt–P (2.36 Å) bonds per nm², for the two new faces together."]}, "run_times": {"this_property": ["The learned potential PET-OMat, first guess at the structure, which DFT may not use (6 atoms): 14 s on 4 vCPUs (Intel Xeon).", "The learned potential PET-OMat, screening and relaxations of candidate slabs, 3 runs (at most 112 atoms): from 26 s (1 face) to 2.6 min (13 faces) on 16 vCPUs (AMD EPYC), summing to 3.9 min.", "r²SCAN relaxation in a fixed cell, 3 runs (cell with vacuum): from 2.8 min (30 atoms, 36 k-points, 6 steps) to 4.3 min (60 atoms, 20 k-points, 8 steps) on 16 vCPUs (Intel Xeon), summing to 10 min.", "r²SCAN single point, 5 runs: from 20 s (12 atoms, 896 k-points) to 6.4 min (60 atoms, 42 k-points, cell with vacuum) on 16 vCPUs, summing to 14 min.", "r²SCAN single point, 2 runs (6 atoms, 1,680 k-points): 2.7 min each on 4 vCPUs (Intel Xeon).", "r²SCAN relaxation in a fixed cell (24 atoms, 54 k-points, cell with vacuum, 5 steps): 6.0 min on 16 vCPUs (Intel Xeon).", "r²SCAN single point (24 atoms, 112 k-points, cell with vacuum): 67 s on 16 vCPUs (AMD EPYC).", "Together these used 9.6 vCPU-hours.", "These runs were for 4 cuts of its faces together."]}}